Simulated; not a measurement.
{"formula": "NpAs2", "space_group": "P4/nmm", "property": "relaxed structure and formation energy", "method": {"name": "r²SCAN", "program": "dft", "known_error": "On compounds of Pa to Cm in our tests, with or without rVV10, it missed over 50 measured formation enthalpies by 0.07 to 0.08 eV per atom and 147 volumes by 2.2% on average."}, "notes": ["A learned potential took the relaxation's first steps, and DFT finished it. No distortion of lower symmetry was looked for, except any that an order of spins or orbitals brings, so the crystal may be unstable against one.", "The values with spin–orbit coupling rest on a further run, with no atom moved and the spins started along c. All the others leave it out. With Pa to Cm we haven't tested the coupling's effect on the formation energy against measurement, and it can differ much between functionals and between programs.", "The hull is built from a list of measured and predicted phases of these elements, in the same method. Most of those were relaxed by a learned potential and then loosely by DFT, which in a few left the potential's cell as it was.", "In our tests the cohesive energies of Th to Cm missed by up to 1 eV per atom.", "The states at the Fermi level are averaged over about 0.1 eV.", "A label such as As1 counts that element's sites, in the structure's order.", "A real form can lie above another if it is made at high pressure or temperature. DFT can also misrank two forms, as r²SCAN puts rutile above anatase, and hcp Co above bcc.", "A partly filled 5f shell has several states in r²SCAN, and a calculation can end in one that is up to 0.1 eV per atom above the lowest, with another gap and another ranking of the magnetic orders. In our tests, r²SCAN's volumes for metals with moments on uranium, plutonium or americium ran from 6% too small to 15% too large.", "The moments on neptunium are the spins alone, without the orbital moment, which opposes the spin and is usually as large or larger. The real moments on neptunium, and their order, may be quite different, and in many such metals they vanish.", "Neptunium has no stable isotope, so this crystal is radioactive.", "DFT can miss strong correlation in the 5f bands of neptunium, so the real states at the Fermi level may be quite different.", "r²SCAN can give a metal moments that are too large, or that the real one lacks, and can choose the wrong order."], "structure": {"origin_choice": 2, "cell": {"a": 3.997, "c": 8.256}, "sites": [["Np", "2c", 0.25, 0.25, 0.2848], ["As", "2a", 0.75, 0.25, 0], ["As", "2c", 0.25, 0.25, 0.64]], "relaxed_in": "r²SCAN", "before_relaxation": {"source": "a measured one from the Crystallography Open Database", "space_group": "P4/nmm", "origin_choice": 2, "cell": {"a": 3.93, "c": 8.137}, "sites": [["Np", "2c", 0.25, 0.25, 0.281], ["As", "2a", 0.75, 0.25, 0], ["As", "2c", 0.25, 0.25, 0.639]]}}, "values": {"formation_energy_eV_per_atom": -0.925, "energy_above_hull_meV_per_atom": 41, "cohesive_energy_eV_per_atom": 4.29, "band_gap_eV": 0.0, "states_at_fermi_level_per_eV_per_atom": 0.39, "unenhanced_sommerfeld_coefficient_mJ_per_K2_per_mol_of_atoms": 0.92, "density_g_per_cm3": 9.74, "volume_Å3_per_atom": 21.98, "magnetic_order": "antiferromagnetic", "kind_of_order_is_decided_in_this_method": true, "net_moment_μB_per_formula_unit": 0.0, "formation_energy_with_spin_orbit_eV_per_atom": -0.921, "band_gap_with_spin_orbit_eV": 0.0, "states_at_fermi_level_with_spin_orbit_per_eV_per_atom": 0.54, "dimensions_of_bonding": 3, "is_polar": false, "nearest_neighbours_Å": {"As–As": 2.83, "Np–As": 2.89}, "neighbours": {"Np": "9 As (4 at 2.89, 1 at 2.93 and 4 at 3.09 Å)", "As1": "4 As at 2.83 Å and 4 Np at 3.09 Å", "As2": "5 Np (4 at 2.89 and 1 at 2.93 Å)"}, "shortest_distances_of_other_pairs_Å": {"Np–Np": 4.0}, "lowest_mixture_of_other_formulas": [{"formula": "NpAs", "space_group": "Fm-3m", "share_of_atoms": 0.667, "formation_energy_eV_per_atom": -1.378, "structure_is_from": "the Materials Project"}, {"formula": "As", "share_of_atoms": 0.333}], "energy_above_that_mixture_meV_per_atom": -6}, "measured": ["Measured at an unlisted temperature: a = 3.930 Å and c = 8.137 Å (Delapalme et al., Journal of Magnetism and Magnetic Materials, 1982; COD 1008990). The relaxed volume is 5.0% larger. In the measured cell, the relaxed fractional coordinates put every atom within 0.04 Å of its measured place.", "Measured: volume 20.95 Å³/atom (diffraction)."], "notes_on_the_results": {"notes": ["Through its 9 As, Np shares faces with 4 Np, edges with 8 Np, and corners with 4 Np.", "The formation energy is relative to α-Np and black As (not its usual form).", "The crystal lies 41 meV per atom above another structure of this formula, one built by analogy with a form of NpSb₂, in space group P2_1. That structure has a formation energy of −0.966 eV per atom and 23.0 Å³ per atom, and is listed with 12 atoms in its primitive cell. On its own mesh of k-points, that structure's gap is zero in r²SCAN (a full calculation may find another magnetic order, and a gap that differs by about 1 eV).", "The relaxed crystal is itself among the listed phases, one from the Materials Project, and the Materials Project or the COD lists a sample in its space group."]}, "run_times": {"relaxation_and_ground_state": ["r²SCAN single point, 7 runs (spin-polarised): from 20 s (6 atoms, 64 k-points) to 86 s (6 atoms, 648 k-points) on 4 vCPUs (AMD EPYC), summing to 6.0 min.", "r²SCAN single point, 3 runs (12 atoms, spin-polarised): from 22 s (324 k-points) to 66 s (192 k-points, light settings) on 16 vCPUs (AMD EPYC), summing to 2.0 min.", "r²SCAN relaxation, 3 runs (spin-polarised): from 52 s (6 atoms, 294 k-points, 6 steps) to 83 s (12 atoms, 324 k-points, 5 steps) on 16 vCPUs (AMD EPYC), summing to 3.6 min.", "r²SCAN single point with band energies (12 atoms, 324 k-points, bands at 111 k-points, spin-polarised): 59 s on 16 vCPUs (AMD EPYC).", "r²SCAN single point with density of states (12 atoms, 98 k-points, 784-point k-mesh for the density of states, spin-polarised): 35 s on 16 vCPUs (AMD EPYC).", "r²SCAN+SOC single point with density of states (12 atoms, 98 k-points, 784-point k-mesh for the density of states): 4.8 min on 16 vCPUs (AMD EPYC).", "Together these used 3.6 vCPU-hours."]}}